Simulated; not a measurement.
{"formula": "C6H6BrN5", "space_group": "P2_1", "property": "relaxed structure and formation energy", "method": {"name": "r²SCAN+rVV10", "program": "dft", "known_error": "On molecular and organic crystals with hydrogen in our tests, none with a Hubbard U, it put 14 formation energies 0.1 eV per atom below their measured enthalpies, and made volumes 5% too small, on average. Its competing phases and elements may have used any of our builds. Put on one zero, their energies agreed within 0.13 meV per atom in nine of ten, but about one magnetic run in fifty ended in another state."}, "notes": ["The hull is built from a list of measured and predicted phases of these elements, in the same method. Most of those were relaxed by a learned potential and then loosely by DFT, which in a few left the potential's cell as it was.", "The formation energy leaves out zero-point energy, which matters with so much hydrogen, and in our tests those of compounds rich in N–H bonds lay 0.06 to 0.19 eV per atom below their measured enthalpies.", "The cohesive energy is relative to free atoms, and not to free molecules.", "An organic compound can lie far above the hull and still keep, since its bonds change only over high barriers.", "The groups are judged by their atoms' distances, and leave out bonds to metals.", "A label such as C1 counts that element's sites, in the structure's order.", "The formation energy is relative to graphite, H₂ molecules, N₂ molecules and solid Br₂.", "Our list of phases has no other structure of this formula, so none was compared.", "In a crystal of molecules, the gap in r²SCAN+rVV10 was typically 35 to 45% narrower than by G₀W₀ in our tests."], "values": {"formation_energy_eV_per_atom": 0.005, "energy_above_hull_meV_per_atom": 274, "cohesive_energy_eV_per_atom": 4.76, "band_gap_eV": 2.47, "gap_is_direct": false, "least_direct_gap_eV": 2.54, "density_g_per_cm3": 1.9, "volume_Å3_per_atom": 11.08, "magnetic_order": "none", "covalent_groups_of_non_metals_per_formula_unit": {"C6H6N5": 1}, "dimensions_of_bonding": 0, "is_polar": true, "nearest_neighbours_Å": {"H–N": 1.05, "C–H": 1.08, "N–N": 1.3, "C–N": 1.33, "C–C": 1.37, "H–Br": 2.15}, "neighbours": {"C1 and C5": "1 H at 1.08 to 1.09 Å and 2 C at 1.37 to 1.40 Å (C–C–C 119°)", "C2 and C6": "1 H at 1.08 Å, 1 N at 1.34 Å and 1 C at 1.37 to 1.38 Å (N–C–C 120°)", "C3": "2 N at 1.33 and 1.34 Å and 1 C at 1.45 Å", "C4": "3 C (2 at 1.40 and 1 at 1.45 Å)", "H1, H2, H5 and H6": "1 C at 1.08 to 1.09 Å", "H3 and H4": "1 N at 1.05 Å, facing 1 Br at 2.15 to 2.17 Å (N–H···Br 169 to 178°)", "N1 and N3": "2 N at 1.30 to 1.34 Å (107 to 111° apart)", "N2": "1 H at 1.05 Å, 1 N at 1.33 Å and 1 C at 1.34 Å (N–N–C 109°)", "N4": "1 C at 1.33 Å and 1 N at 1.34 Å (C–N–N 106°)", "N5": "1 H at 1.05 Å and 2 C at 1.34 Å (C–N–C 123°)", "Br": "2 H at 2.15 and 2.17 Å (89° apart)"}, "lowest_mixture_of_other_formulas": [{"formula": "NH4Br", "space_group": "P-43m", "share_of_atoms": 0.333, "formation_energy_eV_per_atom": -0.6, "structure_is_from": "the Materials Project"}, {"formula": "C3H6N6", "space_group": "P2_1/c", "share_of_atoms": 0.278, "formation_energy_eV_per_atom": -0.23}, {"formula": "C", "share_of_atoms": 0.278}, {"formula": "N2", "space_group": "P4_2/mnm", "share_of_atoms": 0.111, "formation_energy_eV_per_atom": -0.047, "structure_is_from": "the Materials Project"}], "energy_above_that_mixture_meV_per_atom": 274}, "measured": ["Measured at 298 K: a = 4.869 Å, b = 7.685 Å, c = 11.174 Å and β = 92.38° (Zheng and Chen, Acta Crystallographica E, 2011; COD 2228843). The relaxed volume is 4.5% smaller. In the measured cell, the relaxed fractional coordinates put every atom but H within 0.06 Å of its measured place, and every H within 0.24 Å. A measured place of H is often rough, above all where it was found with X-rays, which hardly see H and put it too near the atom that it is bonded to.", "Measured: volume 11.60 Å³/atom (298 K, diffraction)."], "structure": {"cell": {"a": 4.734, "b": 7.715, "c": 10.923, "beta": 90.15}, "sites": [["C", "2a", 0.0052, 0, 0.1911], ["C", "2a", 0.0761, 0.1618, 0.1476], ["C", "2a", 0.0927, 0.7643, 0.3422], ["C", "2a", 0.1494, 0.9353, 0.2931], ["C", "2a", 0.3581, 0.0361, 0.3493], ["C", "2a", 0.4181, 0.1973, 0.3026], ["H", "2a", 0.0245, 0.7193, 0.9317], ["H", "2a", 0.1572, 0.4266, 0.8563], ["H", "2a", 0.2579, 0.1609, 0.7656], ["H", "2a", 0.3314, 0.3751, 0.1668], ["H", "2a", 0.4718, 0.9889, 0.4285], ["H", "2a", 0.4247, 0.7834, 0.6584], ["N", "2a", 0.0862, 0.0082, 0.6314], ["N", "2a", 0.1097, 0.1546, 0.6947], ["N", "2a", 0.1255, 0.5291, 0.4434], ["N", "2a", 0.2406, 0.6866, 0.4299], ["N", "2a", 0.2774, 0.2544, 0.2038], ["Br", "2a", 0.4523, 0.6202, 0.0858]], "relaxed_in": "r²SCAN+rVV10", "before_relaxation": {"source": "a measured one from the Crystallography Open Database", "space_group": "P2_1", "cell": {"a": 4.869, "b": 7.685, "c": 11.174, "beta": 92.38}, "sites": [["C", "2a", 0.0119, 0, 0.1887], ["C", "2a", 0.0802, 0.1594, 0.145], ["C", "2a", 0.0951, 0.7664, 0.3409], ["C", "2a", 0.1509, 0.9372, 0.2904], ["C", "2a", 0.3543, 0.0384, 0.3459], ["C", "2a", 0.4146, 0.1975, 0.2983], ["H", "2a", 0.0123, 0.703, 0.923], ["H", "2a", 0.1263, 0.4343, 0.8494], ["H", "2a", 0.2233, 0.1749, 0.7524], ["H", "2a", 0.3214, 0.3525, 0.1703], ["H", "2a", 0.4487, 0.9989, 0.4147], ["H", "2a", 0.4496, 0.7667, 0.6651], ["N", "2a", 0.0851, 0.0101, 0.6315], ["N", "2a", 0.1026, 0.1552, 0.6956], ["N", "2a", 0.1222, 0.5345, 0.4454], ["N", "2a", 0.2383, 0.6918, 0.4292], ["N", "2a", 0.2793, 0.2531, 0.1997], ["Br", "2a", 0.4522, 0.6198, 0.0878]]}}, "notes_on_the_results": {"notes": ["DFT reaches this structure both by itself and after a learned potential has taken the relaxation's first steps. No distortion of lower symmetry was looked for, except any that an order of spins or orbitals brings, so the crystal may be unstable against one.", "The strongest bonds, judged by their lengths, form separate C₆H₆N₅ groups and single Br atoms, and the shortest contact between those is H–Br at 2.15 Å. Between atoms other than H it is N–N at 3.17 Å.", "The relaxed crystal is itself among the listed phases, and the Materials Project or the COD lists a sample in its space group.", "No moments survive from a start with parallel spins.", "The band gap is indirect, from Γ to the zone-boundary point k = (0.5, 0, −0.5). The least direct gap lies at the zone-boundary point k = (0.5, 0, −0.5). Here k is in the reciprocal axes of the conventional cell."]}, "run_times": {"relaxation_and_ground_state": ["The learned potential PET-MAD, first guess at the structure, which DFT may not use (36 atoms): 23 s on 4 vCPUs (AMD EPYC).", "r²SCAN+rVV10 single point, 2 runs (36 atoms, 24 k-points, spin-polarised): 31 to 62 s each on 4 vCPUs (Intel Xeon).", "r²SCAN+rVV10 relaxation, 3 runs (36 atoms): from 13 s (20 k-points, 7 steps) to 83 s (24 k-points, 14 steps) on 16 vCPUs, summing to 2.0 min.", "r²SCAN+rVV10 relaxation, 2 runs (36 atoms): 23 s (30 k-points, 2 steps) and 26 s (16 k-points, 8 steps) on 4 vCPUs (AMD EPYC).", "r²SCAN+rVV10 single point with band energies, 3 runs (36 atoms, 30 k-points): from 17 s (bands at 11 k-points) to 73 s (bands at 81 k-points) on 4 vCPUs, summing to 1.9 min.", "Together these used 51 vCPU-minutes."]}}